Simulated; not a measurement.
{"title": "the dangling bond of (*Si)₂(*SiCl)Si• taking F from C₂F₆, on Si(100)-(2×1), with one Cl on each dimer atom", "sort": "a dangling bond's halogenation", "process": "chemical etching, by neutral molecules or atoms in a vacuum, with no ions, light or solvent", "equation": "(*Si)₂(*SiCl)Si• + C₂F₆(g) → (*Si)₂(*SiCl)SiF + CF₃(CF₂)(g)", "notation": "A star marks an atom that is bound to the rest of the solid, a dot a dangling bond, and (g) one molecule or atom in the gas.", "surface": "Si(100)-(2×1), with one Cl on each dimer atom. On the reacting Si atom, Cl was taken off, which leaves a dangling bond.", "molecules": ["C₂F₆, hexafluoroethane"], "series": [{"series": "A dangling bond takes a halogen from a molecule (the surface: Si(100)-(2×1), with one Cl on each dimer atom; the site: 1; the atom's end groups: none; the atom's bonds to the solid: 3)", "what_changes": "the etchant", "here": "C₂F₆"}, {"series": "A dangling bond takes a halogen from a molecule (the etchant: C₂F₆; the atom's end groups: none; the atom's bonds to the solid: 3)", "what_changes": "the surface and its site", "here": "Si(100)-(2×1), with one Cl on each dimer atom; site 1; (*Si)₂(*SiCl)Si"}], "method": {"slab": "The slab was cut from the bulk crystal, with 7 atomic layers and an H-capped back. The lowest 2 layers and their H are held. For this record DFT relaxed all but the 32 held atoms of the slab's 79 (Si₅₆H₁₆Cl₇), in a periodic cell of 10.87 by 10.87 Å at 90° (1.18 nm²) that is 27.5 Å high.", "dft": "Plane-wave PAW DFT, with a cutoff of 570 eV (around which the plane waves fade out), a 2×2 mesh of k-points shifted from Γ by 0.5 and 0.5 of a step, Gaussian smearing of 0.01 eV and a dipole correction. Each gas is one molecule in a box, at the same cutoff. Structures were converged on r²SCAN+rVV10's own forces, to 0.03 eV/Å unless a doubt says otherwise, by our optimiser, in which a learned potential only chooses the next point. Each energy is then a single point with a search for lower electronic states, magnetic ones included. The values in HSE06-D3(BJ), rev-vdW-DF2 and RPBE are such single points on r²SCAN+rVV10's structures, and not those methods' own minima or saddles. RPBE has no dispersion term, so can put a state that dispersion binds, as it does a large adsorbed molecule, far too high.", "search": "Paths were searched with the potential PET-MAD (PET-MAD-S 1.6, learned from r²SCAN without spin), with D3(BJ) added. From 1 choice of reacting atoms it relaxed 103 poses with the bonds half made, tried to climb from 9 of them to saddles, and drove the bonds from 10 other starts, and found 19 paths, repeats included. 2 of the lowest paths were then tried in DFT. The record gives one that runs downhill from the gas if there is one, and otherwise the lowest, preferring those without side reactions. Each saddle has a negative curvature in DFT, and was followed down on both sides. A lower path, or another reaction altogether, may exist. Any barrier between the gas and the path's start wasn't searched for in DFT. Beside those counts, a second search from 32 new starts, with another learned potential, offered DFT one further path. The path that is given came from it. The lowest product was also sought by a second search, from new starts.", "clusters": "A value “on a cluster” is the slab's in HSE06-D3(BJ), plus the named method's less HSE06-D3(BJ)'s on C2H9F6Si4, which is cut from each structure around the reacting atoms, with H on its 9 cut bonds. A gas is its own cluster. Those runs are the DFT code's, all-electron and scalar-relativistic, with the functionals in x2c-TZVPPall with added diffuse functions, and with no counterpoise correction. CCSD(T) is on restricted Hartree–Fock orbitals, with a frozen core and frozen natural orbitals, in x2c-TZVPPall, and MP2 adds the step to x2c-QZVPPall with diffuse functions, without extrapolating. Whatever the cluster leaves out, such as most of a molecule's binding by dispersion, stays the hybrid's. As a test of the cut, the change from r²SCAN+rVV10 to HSE06-D3(BJ) in the barrier differs by 0.08 eV between cluster and slab, or 8% of that value.", "zero_point_terms": "They are harmonic, from the vibrations of 12 atoms at and around the reacting bonds, with all the others held.", "warnings": "The optimiser's points go through the program's interface for dynamics, which can warn of a trajectory's energy whenever the search jumps to an unrelated structure. A real change of electronic state at a given structure shows against its single point, and is then listed as a doubt."}, "known_errors": ["For five abstractions of H from silanes and germane by H or Br atoms in the gas, whose measured activation energies are 0.03 to 0.22 eV, r²SCAN+rVV10 and HSE06-D3(BJ) gave no barrier, and CCSD(T) on r²SCAN+rVV10's paths was 67% too low, so all missed our mark.", "In a random 44 steps with a whole barrier, a harder search from another seed moved that by a mean 0.04 eV (3%), and lowered no highest saddle by over 0.05 eV, but in two it found only a barrier 0.3 or 0.5 eV (5 or 48%) higher. Of eight with a partial or stray path, it lowered one by 1.05 eV (75% of those barriers' mean). Of 11 with no barrier, it gave a saddle in one. ", "Energies are electronic ones, extrapolated to no smearing, with no zero-point, thermal or entropy terms and no spin–orbit coupling. They hold for this slab and coverage, and the slab's size wasn't varied for this case."], "doubts": ["Semilocal DFT spreads an unpaired electron too widely, which usually lowers a radical's barriers, and can remove them."], "reacting_bonds": {"mechanism_searched": "The reacting Si atom takes F from the molecule, whose rest leaves as a radical.", "site_and_mechanism": "directly", "bonds_to_form": ["Si49–F80"], "bonds_to_break": ["F80–C81"]}, "outcome": "One saddle was found on the path.", "values": [{"quantity": "barrier", "definition": "The energy of the saddle less that of the path's start.", "eV": {"r²SCAN+rVV10": 0.99, "CCSD(T) on a cluster": null, "HSE06-D3(BJ)": 1.28, "rev-vdW-DF2": 0.81, "RPBE": 0.93, "ωB97M-V on a cluster": 1.38}, "agreement": "The slab's 3 methods with dispersion span 0.47 eV, or 47% of r²SCAN+rVV10's value.", "zero_point_term_to_add_eV": {"r²SCAN+rVV10": -0.07}}, {"quantity": "saddle's energy from the gas", "definition": "The energy of the saddle less that of the reactants apart. It's negative where the saddle lies below the gas's level.", "eV": {"r²SCAN+rVV10": 0.75, "CCSD(T) on a cluster": null, "HSE06-D3(BJ)": 1.09, "rev-vdW-DF2": 0.62, "RPBE": 1.14, "ωB97M-V on a cluster": 1.2}, "agreement": "The slab's 3 methods with dispersion agree on the sign, and span 0.47 eV, or 63% of r²SCAN+rVV10's value. RPBE, without dispersion, has the same sign as r²SCAN+rVV10.", "zero_point_term_to_add_eV": {"r²SCAN+rVV10": -0.05}}, {"quantity": "reverse barrier", "definition": "The energy of the saddle less that of the path's end.", "eV": {"r²SCAN+rVV10": 1.43, "CCSD(T) on a cluster": null, "HSE06-D3(BJ)": 1.59, "rev-vdW-DF2": 1.19, "RPBE": 1.45, "ωB97M-V on a cluster": 1.77}, "agreement": "The slab's 3 methods with dispersion span 0.40 eV, or 28% of r²SCAN+rVV10's value.", "zero_point_term_to_add_eV": {"r²SCAN+rVV10": -0.01}}, {"quantity": "largest rise", "definition": "Each method's own largest rise from one state to a later one, between the reactants and the products, among the states that it calculated. In r²SCAN+rVV10 it's from the path's start to the saddle.", "eV": {"r²SCAN+rVV10": 0.99, "CCSD(T) on a cluster": null, "HSE06-D3(BJ)": 1.28, "rev-vdW-DF2": 0.81, "RPBE": 1.14, "ωB97M-V on a cluster": 1.38}, "agreement": "The slab's 3 methods with dispersion span 0.47 eV, or 47% of r²SCAN+rVV10's value.", "zero_point_term_to_add_eV": {"r²SCAN+rVV10": -0.07}}, {"quantity": "adsorption energy", "definition": "The energy of the path's start less that of the reactants apart. It's negative where the gas binds, before it reacts. Only places near the reacting sites were searched.", "eV": {"r²SCAN+rVV10": -0.25, "CCSD(T) on a cluster": -0.17, "HSE06-D3(BJ)": -0.19, "rev-vdW-DF2": -0.2, "RPBE": 0.21, "ωB97M-V on a cluster": -0.18}, "agreement": "The slab's 3 methods with dispersion agree on the sign, and span 0.06 eV, or 24% of r²SCAN+rVV10's value. RPBE, without dispersion, has the opposite sign to r²SCAN+rVV10.", "zero_point_term_to_add_eV": {"r²SCAN+rVV10": 0.01}}, {"quantity": "reaction energy", "definition": "The energy of the products apart less that of the reactants apart. It's negative where the step releases energy. The surface after was relaxed from this path's end, and may not be in its lowest form.", "eV": {"r²SCAN+rVV10": -0.43, "CCSD(T) on a cluster": -0.34, "HSE06-D3(BJ)": -0.3, "rev-vdW-DF2": -0.37, "RPBE": -0.41, "ωB97M-V on a cluster": -0.36}, "agreement": "The slab's 3 methods with dispersion agree on the sign, and span 0.13 eV, or 30% of r²SCAN+rVV10's value. RPBE, without dispersion, has the same sign as r²SCAN+rVV10.", "zero_point_term_to_add_eV": {"r²SCAN+rVV10": -0.05}}, {"quantity": "reaction energy before anything leaves", "definition": "The energy of the path's end less that of the reactants apart.", "eV": {"r²SCAN+rVV10": -0.68, "CCSD(T) on a cluster": -0.55, "HSE06-D3(BJ)": -0.49, "rev-vdW-DF2": -0.58, "RPBE": -0.31, "ωB97M-V on a cluster": -0.57}, "agreement": "The slab's 3 methods with dispersion agree on the sign, and span 0.19 eV, or 28% of r²SCAN+rVV10's value. RPBE, without dispersion, has the same sign as r²SCAN+rVV10.", "zero_point_term_to_add_eV": {"r²SCAN+rVV10": -0.04}}, {"quantity": "desorption energy of what leaves", "definition": "The energy of the products apart less that of the path's end. It includes the surface's relaxation afterwards, and no barrier to it was searched for.", "eV": {"r²SCAN+rVV10": 0.26, "CCSD(T) on a cluster": 0.21, "HSE06-D3(BJ)": 0.2, "rev-vdW-DF2": 0.21, "RPBE": -0.1, "ωB97M-V on a cluster": 0.21}, "agreement": "The slab's 3 methods with dispersion agree on the sign, and span 0.06 eV, or 23% of r²SCAN+rVV10's value. RPBE, without dispersion, has the opposite sign to r²SCAN+rVV10.", "zero_point_term_to_add_eV": {"r²SCAN+rVV10": -0.01}}], "rate_constants": {"about": "log₁₀ of rates in s⁻¹ over one saddle at one site, by harmonic transition-state theory. Each takes its method's energies, and r²SCAN+rVV10's quantum vibrations of the atoms that the zero-point terms cover, with those under 50 cm⁻¹ raised to that. The spread is that of the methods with dispersion. It isn't the whole error, since tunnelling, other paths, anharmonic motion and the other atoms' entropy are left out. None is given where a barrier is too low for the theory, or from a molecule that the method binds by under 3kT. They haven't been checked against measurements, and aren't rates of growth or etching.", "tables": [{"of": "From the gas over the saddle. It's for a free site and an ideal gas at 1 Torr, and holds while adsorbed molecules mostly desorb again. None is given where they would mostly fill the site.", "rates": [{"celsius": 25, "log10_per_second": {"r²SCAN+rVV10": -10.7, "HSE06-D3(BJ)": -16.6, "rev-vdW-DF2": -8.5, "RPBE": -17.3, "ωB97M-V on a cluster": -18.3}, "spread_in_decades": 9.8}, {"celsius": 250, "log10_per_second": {"r²SCAN+rVV10": -5.1, "HSE06-D3(BJ)": -8.4, "rev-vdW-DF2": -3.8, "RPBE": -8.8, "ωB97M-V on a cluster": -9.4}, "spread_in_decades": 5.6}, {"celsius": 600, "log10_per_second": {"r²SCAN+rVV10": -1.8, "HSE06-D3(BJ)": -3.8, "rev-vdW-DF2": -1.1, "RPBE": -4.1, "ωB97M-V on a cluster": -4.4}, "spread_in_decades": 3.3}]}, {"of": "From the path's start over the saddle. The molecule can desorb instead, so this doesn't rank gases by how readily they react.", "rates": [{"celsius": 25, "log10_per_second": {"r²SCAN+rVV10": -3.1, "HSE06-D3(BJ)": -7.9, "rev-vdW-DF2": -0.1, "RPBE": null, "ωB97M-V on a cluster": -9.6}, "spread_in_decades": 9.5}, {"celsius": 250, "log10_per_second": {"r²SCAN+rVV10": 3.8, "HSE06-D3(BJ)": 1.1, "rev-vdW-DF2": 5.5, "RPBE": null, "ωB97M-V on a cluster": 0.1}, "spread_in_decades": 5.4}, {"celsius": 600, "log10_per_second": {"r²SCAN+rVV10": 7.6, "HSE06-D3(BJ)": null, "rev-vdW-DF2": null, "RPBE": null, "ωB97M-V on a cluster": null}}]}, {"of": "Backwards from the path's end over the saddle. The molecule can desorb instead, so this doesn't rank gases by how readily they react.", "rates": [{"celsius": 25, "log10_per_second": {"r²SCAN+rVV10": -11.9, "HSE06-D3(BJ)": -14.6, "rev-vdW-DF2": -7.9, "RPBE": null, "ωB97M-V on a cluster": -17.6}, "spread_in_decades": 9.7}, {"celsius": 250, "log10_per_second": {"r²SCAN+rVV10": -1.6, "HSE06-D3(BJ)": -3.1, "rev-vdW-DF2": 0.7, "RPBE": null, "ωB97M-V on a cluster": -4.8}, "spread_in_decades": 5.5}, {"celsius": 600, "log10_per_second": {"r²SCAN+rVV10": 3.9, "HSE06-D3(BJ)": null, "rev-vdW-DF2": null, "RPBE": null, "ωB97M-V on a cluster": null}}]}]}, "notes": ["A separate search over sites and conformers found no product of this equation alone that lies more than 0.05 eV below this path's.", "CCSD(T) on a cluster gave no energy for the saddle. Its largest single excitations are too strong for one reference to be trusted."], "states": {"about": "All of these are r²SCAN+rVV10's, unless a key names another method. An atom's number is its place in the cell, and a bonded neighbour is any atom within about 1.3 times the sum of the covalent radii, which at a saddle can be a mere contact. Energies count from the surface before the step, with any arriving gas far away. An imaginary wavenumber is from DFT's curvature along a direction that the optimiser's model gave, so its size is a lower limit. Stiff vibrations are the harmonic ones above 1300 cm⁻¹, of the atoms around the reacting bonds alone. Bader's charges are left out where their basins were doubtful, and on a slab with covalent bonds between like atoms, where their signs can mislead. Löwdin's are on another scale, and are too positive by the electrons that their orbitals miss, as their mean shows. Atoms' moments are Hirshfeld's. A slab's gap and edges are those of the whole thin slab at its k-points, surface states and underside included, so they aren't the material's own. Those points omit Γ, so they can overstate even the slab's gap, and serve only to compare states. Where a molecule has no bound empty level, its LUMO is a state of its box. The dipole is the whole cell's, and is positive where its positive end is on top.", "in_order": [{"state": "the surface before the step", "is": "a minimum", "bonded_neighbours_Å": {"Si49": "Si41 2.34, Si48 2.34, Si52 2.40"}, "loewdin_charges_e": {"Si49": 0.06, "mean of all atoms": 0.04}, "moments_muB": {"cell": 1.0, "Si49": 0.6}, "gap_eV": {"r²SCAN+rVV10": 1.13, "HSE06-D3(BJ)": 1.47}, "band_edges_from_the_vacuum_eV": {"r²SCAN+rVV10": {"highest_filled": -6.07, "lowest_empty": -4.94}, "HSE06-D3(BJ)": {"highest_filled": -6.31, "lowest_empty": -4.85}}, "dipole_e_Å": -0.62}, {"state": "the arriving gas", "is": "a molecule of C₂F₆", "lengths_Å": {"F80–C81": 1.33}, "stiff_vibrations_per_cm": [1391], "bonded_neighbours_Å": {"F80": "C81 1.33", "C81": "F80 1.33, F82 1.33, F83 1.33, C84 1.55"}, "loewdin_charges_e": {"F80": -0.23, "C81": 0.91, "mean of all atoms": 0.06}, "homo_lumo_gap_eV": {"r²SCAN+rVV10": 9.82, "HSE06-D3(BJ)": 10.66}}, {"state": "the path's start", "is": "a minimum", "energy_eV": -0.25, "lengths_Å": {"Si49–F80": 3.34, "F80–C81": 1.33}, "stiff_vibrations_per_cm": [1390], "bonded_neighbours_Å": {"Si49": "Si48 2.34, Si41 2.34, Si52 2.40", "F80": "C81 1.33", "C81": "F83 1.33, F82 1.33, F80 1.33, C84 1.55"}, "loewdin_charges_e": {"Si49": 0.05, "F80": -0.23, "C81": 0.9, "mean of all atoms": 0.04}, "moments_muB": {"cell": 1.0, "Si49": 0.58}, "gap_eV": {"r²SCAN+rVV10": 1.11, "HSE06-D3(BJ)": 1.45}, "dipole_e_Å": -0.58}, {"state": "the saddle", "is": "a saddle", "energy_eV": 0.75, "lengths_Å": {"Si49–F80": 1.99, "F80–C81": 1.7}, "angles_deg": {"C81–F80–Si49": 180}, "imaginary_wavenumber_per_cm": 679, "stiff_vibrations_per_cm": [1328, 1349], "bonded_neighbours_Å": {"Si49": "F80 1.99, Si41 2.34, Si48 2.34, Si52 2.39", "F80": "C81 1.70, Si49 1.99", "C81": "F82 1.30, F83 1.30, F80 1.70, C84 1.53"}, "loewdin_charges_e": {"Si49": 0.3, "F80": -0.38, "C81": 0.78, "mean of all atoms": 0.04}, "moments_muB": {"cell": 1.0, "Si49": 0.3, "C81": 0.2}, "gap_eV": {"r²SCAN+rVV10": 0.53, "HSE06-D3(BJ)": 0.77}, "dipole_e_Å": -0.39}, {"state": "the path's end", "is": "a minimum", "energy_eV": -0.68, "lengths_Å": {"Si49–F80": 1.6, "F80–C81": 2.91}, "stiff_vibrations_per_cm": [1384], "bonded_neighbours_Å": {"Si49": "F80 1.60, Si41 2.35, Si48 2.35, Si52 2.42", "F80": "Si49 1.60", "C81": "F82 1.32, F83 1.32, C84 1.51"}, "loewdin_charges_e": {"Si49": 0.69, "F80": -0.46, "C81": 0.57, "mean of all atoms": 0.04}, "moments_muB": {"cell": 1.0, "C81": 0.63, "F82": 0.12, "F83": 0.12}, "gap_eV": {"r²SCAN+rVV10": 1.49, "HSE06-D3(BJ)": 1.94}, "dipole_e_Å": -0.78}, {"state": "the surface after the step", "is": "a minimum", "lengths_Å": {"Si49–F80": 1.6}, "bonded_neighbours_Å": {"Si49": "F80 1.60, Si48 2.36, Si41 2.36, Si52 2.42", "F80": "Si49 1.60"}, "loewdin_charges_e": {"Si49": 0.71, "F80": -0.46, "mean of all atoms": 0.04}, "gap_eV": {"r²SCAN+rVV10": 1.49, "HSE06-D3(BJ)": 1.94}, "band_edges_from_the_vacuum_eV": {"r²SCAN+rVV10": {"highest_filled": -6.27, "lowest_empty": -4.78}, "HSE06-D3(BJ)": {"highest_filled": -6.61, "lowest_empty": -4.67}}, "dipole_e_Å": -0.69}, {"state": "the leaving gas", "is": "a molecule of C₂F₅", "stiff_vibrations_per_cm": [1385], "bonded_neighbours_Å": {"C81": "F82 1.32, F83 1.32, C84 1.51"}, "loewdin_charges_e": {"C81": 0.57, "mean of all atoms": 0.06}, "moments_muB": {"molecule": 1.0, "C81": 0.65, "F82": 0.12, "F83": 0.12}, "homo_lumo_gap_eV": {"r²SCAN+rVV10": 3.38, "HSE06-D3(BJ)": 4.39}}]}, "structures": {"about": "Positions in Å of the reacting groups and the atoms that hold them, with the vacuum along +z. The minima and saddles are r²SCAN+rVV10's. The slab is periodic in its plane, so two bonded atoms may be printed a cell apart.", "the path's start": "Si41 4.14 6.73 13.74; Si48 1.43 4.01 13.72; Si49 3.24 4.91 14.90; Si52 4.94 3.21 14.93; F80 2.63 6.72 17.64; C81 2.68 6.45 18.94; F82 1.43 6.30 19.40; F83 3.25 7.47 19.58; C84 3.48 5.15 19.18; F85 4.73 5.31 18.72; F86 2.90 4.14 18.53; F87 3.53 4.87 20.48", "the saddle": "Si41 4.13 6.73 13.73; Si48 1.43 4.02 13.73; Si49 3.23 4.92 14.90; Si52 4.92 3.23 14.92; F80 2.77 5.39 16.78; C81 2.37 5.78 18.38; F82 1.10 5.52 18.48; F83 2.63 7.05 18.49; C84 3.26 4.88 19.22; F85 4.54 5.14 18.97; F86 3.00 3.60 18.96; F87 3.02 5.10 20.52", "the path's end": "Si41 4.14 6.73 13.71; Si48 1.42 4.01 13.71; Si49 3.22 4.93 14.91; Si52 4.93 3.23 14.94; F80 2.82 5.34 16.41; C81 1.94 6.22 19.04; F82 0.69 5.90 19.37; F83 2.24 7.45 19.39; C84 2.96 5.19 19.47; F85 4.17 5.52 19.02; F86 2.63 3.99 19.00; F87 3.03 5.10 20.81"}, "run_times": ["r²SCAN+rVV10 relaxation, with the learned potential PET-MAD choosing the steps, 8 runs (79 to 87 atoms): 69 to 477 s each on 16 vCPUs (AMD EPYC, AMD EPYC 9755, Intel Xeon, Intel Xeon 6975P-C).", "r²SCAN+rVV10 single point, with a search for lower electronic states, 11 runs (79 to 87 atoms): 69 to 506 s each on 16 vCPUs (AMD EPYC, AMD EPYC 9R45, Intel Xeon).", "search for the step's paths with the learned potential PET-MAD and D3(BJ) (87 atoms): 483 s on 16 vCPUs (AMD EPYC).", "starts for a second search with the learned potential PET-MAD and D3(BJ) (87 atoms): 242 s on 8 vCPUs (AMD EPYC).", "searches for saddles and their ends with a learned potential, and not DFT (87 atoms): 15 s on one shared H100.", "single points on a second search's paths with the learned potential PET-MAD and D3(BJ) (87 atoms): 104 s on 4 vCPUs (AMD EPYC).", "r²SCAN+rVV10 relaxation of a molecule in the DFT code, with the learned potential PET-MAD choosing the steps, 4 runs (7 to 8 atoms): 18 to 212 s each on 8 vCPUs (AMD EPYC).", "r²SCAN+rVV10 single point of a molecule in the DFT code, with a search for lower electronic states, 3 runs (7 to 8 atoms): 16 to 30 s each on 8 vCPUs (AMD EPYC).", "r²SCAN+rVV10 search for saddles and their ends in the DFT code, with the learned potential PET-MAD choosing the steps (87 atoms): 5,202 s on 16 vCPUs (Intel Xeon Platinum 8488C).", "search for the lowest product with the learned potential PET-MAD and D3(BJ) (87 atoms): 119 s on 16 vCPUs (Intel Xeon).", "first guesses at the step's saddles with the learned potential PET-MAD and D3(BJ) (87 atoms): 167 s on 16 vCPUs (Intel Xeon).", "relaxations with a learned potential, and not DFT (80 atoms): 11 s on one shared H100.", "checks of the proposed structures with the learned potential PET-MAD and D3(BJ) (87 atoms): 40 s on 8 vCPUs (AMD EPYC).", "rev-vdW-DF2 single point of a molecule in the DFT code, with a search for lower electronic states, 2 runs (7 to 8 atoms): 18 s each on 8 vCPUs (AMD EPYC).", "RPBE single point of a molecule in the DFT code, with a search for lower electronic states, 2 runs (7 to 8 atoms): 10 to 12 s each on 8 vCPUs (AMD EPYC).", "HSE06-D3(BJ) single point of a molecule in the DFT code, with a search for lower electronic states (8 atoms): 30 s on 8 vCPUs (AMD EPYC).", "HSE06-D3(BJ) single point of a molecule in the DFT code, with a search for lower electronic states (7 atoms): 10 s on one H200.", "rev-vdW-DF2 single point, with a search for lower electronic states (79 atoms): 52 s on 16 vCPUs (AMD EPYC).", "RPBE single point, with a search for lower electronic states (79 atoms): 74 s on 16 vCPUs (AMD EPYC).", "HSE06-D3(BJ) single point, with a search for lower electronic states (79 atoms): 19 s on one H200.", "rev-vdW-DF2 single points on 4 structures in the DFT code, with a search for lower electronic states (87 atoms): 1,626 s on 16 vCPUs (Intel Xeon).", "RPBE single points on 4 structures in the DFT code, with a search for lower electronic states (87 atoms): 564 s on 16 vCPUs (Intel Xeon).", "HSE06-D3(BJ) single points on 4 structures in the DFT code, with a search for lower electronic states (87 atoms): 3,923 s on 16 vCPUs (Intel Xeon Platinum 8259CL).", "r²SCAN+rVV10 force constants by finite differences in the DFT code, 5 runs (79 to 87 atoms): 216 to 2,677 s each on 16 vCPUs (AMD EPYC, Intel Xeon).", "r²SCAN+rVV10 force constants by finite differences in the DFT code, 2 runs (7 to 8 atoms): 159 to 209 s each on 8 vCPUs (AMD EPYC).", "single points of a molecule or a capped cluster in HSE06-D3(BJ), ωB97M-V, r²SCAN+rVV10, in a triple-zeta basis, in the DFT code, 7 runs (7 to 21 atoms): 5 to 51 s each on 8 vCPUs (AMD EPYC).", "CCSD(T) of a molecule or a capped cluster in a triple-zeta basis, with MP2 in a quadruple-zeta one, in the DFT code, 2 runs (13 to 14 atoms): 71 to 157 s each on 8 vCPUs (AMD EPYC).", "CCSD(T) of a molecule or a capped cluster in a triple-zeta basis, with MP2 in a quadruple-zeta one, in the DFT code, 2 runs (7 to 8 atoms): 18 to 105 s each on 16 vCPUs (AMD EPYC).", "CCSD(T) of a molecule or a capped cluster in a triple-zeta basis, with MP2 in a quadruple-zeta one, in the DFT code, 3 runs (21 atoms): 330 to 614 s each on 32 vCPUs (AMD EPYC, Intel Xeon)."]}